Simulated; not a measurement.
{"formula": "NaBa2Nb5O15", "space_group": "P4bm", "property": "elastic stiffness", "method": {"name": "r²SCAN, from the stresses under small strains with the atoms relaxed, at 0 K", "program": "dft", "known_error": "In our tests of r²SCAN on semiconductors and insulators without moments, the bulk modulus was typically 6% from the measured one (167 crystals), and the shear modulus 4%, mostly too high (57)."}, "notes": ["The remaining notes are on the crystal's structure and ground state.", "In a wide-gap oxide of Ti, V, Nb, Ta, Mo or W, the gap in r²SCAN is typically 0 to 15% below the measured edge of absorption, by our tests."], "caution": "Some of these results are doubtful; see the notes after them.", "structure": {"cell": {"a": 12.474, "c": 4.058}, "sites": [["Na", "2a", 0, 0, 0.0049], ["Ba", "4c", 0.1715, 0.6715, 0.0534], ["Nb", "2b", 0.5, 0, 0.5399], ["Nb", "8d", 0.0751, 0.2087, 0.5444], ["O", "2b", 0.5, 0, 0.089], ["O", "4c", 0.2818, 0.7818, 0.5872], ["O", "8d", 0.0063, 0.6566, 0.5958], ["O", "8d", 0.0687, 0.8586, 0.6045], ["O", "8d", 0.0774, 0.2048, 0.0937]], "relaxed_in": "r²SCAN", "starting_structure": "a calculated one from the Materials Project"}, "values": {"bulk_modulus_GPa": null, "shear_modulus_GPa": null, "young_modulus_GPa": null, "poisson_ratio": null, "elastically_stable": null, "elastic_constants_GPa": null, "density_g_per_cm3": 5.27}, "measured": ["Measured on Ba2NaNb5O15 (phase not stated): density 5.41 g/cm³ (single crystal).", "Measured on Ba2NaNb5O15 (orthorhombic 2mm, Cmm2): density 5300 kg/m³, or 5.3 g/cm³ (single crystal).", "Measured on Ba2NaNb5O15 (phase not stated): density 5300 kg/m³, or 5.3 g/cm³ (single crystal, orthorhombic 2mm)."], "ground_state": {"method": "r²SCAN", "program": "dft", "energy_above_hull_meV_per_atom": 12, "magnetic_order": "none"}, "notes_on_the_results": {"notes": ["A strain of about 1% moves atoms by up to 0.24 Å, too far for the stresses to be taken as linear in it, so there are no reliable elastic constants. The crystal is very soft along that motion, or unstable. Atoms of the site Ba move furthest, one of them roughly along [110], under the strain ε₂ = −1%, ε₅ = +1.5% (x along a and y in the plane of a and b).", "A linear fit to the stresses all the same gives, in GPa, C₁₁ = 266, C₁₂ = 92.0, C₁₃ = 79.6, C₃₃ = 167, C₄₄ = 51.9, C₆₆ = 99.4 (atoms relaxed under strains of about 1%, x along a and y in the plane of a and b). Hill's mean of those gives a bulk modulus of 130 GPa and a shear modulus of 67.7 GPa. These numbers may be far off, and don't count as results."]}, "run_times": {"this_property": ["r²SCAN relaxation in a fixed cell for the elastic constants, 3 runs (46 atoms, 32 k-points): from 65 s (8 steps) to 2.9 min (12 steps) on 16 vCPUs (Intel Xeon), summing to 5.7 min.", "r²SCAN relaxation in a fixed cell for the elastic constants (46 atoms, 32 k-points, 7 steps): 8 s on one H100 GPU.", "Together these used 91 vCPU-minutes and 8 s of an H100."]}}